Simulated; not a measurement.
{"step": "SiH4* → SiH3* + H*", "covered_by": "acac*, 3 in the cell, or 1.9 a nm²", "abbreviations": {"acac": "acetylacetonate, C5H7O2"}, "face": "Rh(111)", "about": "Part of a network of reactions for the thermal atomic layer deposition of Rh on itself. The slab was cut from the crystal at rev-vdW-DF2's lattice (a = 3.811 Å), and is 6.6 Å thick, with its lowest 50% of atoms held. In rev-vdW-DF2's tests of this slab with Cl, CO and an adatom, a finer k-mesh than the energies' moved an energy of adsorption by up to 0.01 eV (0.6%), a wider cell (where the site was the same) by 0.04 eV (2.1%), and more held layers by 0.06 eV (3.0%), where the percentages are of those energies' mean size. The clean slab has no moment in rev-vdW-DF2, but r²SCAN+rVV10 has a magnetic state that is 3 meV an atom lower, which isn't used.", "method": "Plane-wave PAW DFT in our DFT code. rev-vdW-DF2 made the structures and vibrations, from starts that learned potentials proposed, and r²SCAN+rVV10, optB88-vdW and RPBE are single points on those structures. optB88-vdW is close kin to rev-vdW-DF2, so their agreement shows little. RPBE has no dispersion, so it binds large fragments too weakly, to the slab and to each other. A star marks what is adsorbed. Energies are electronic, with no zero-point energy unless they say so. PET-MAD ran with D3 dispersion. The slab is Rh100, with its lowest 50 atoms held, in a cell of 1.57 nm² by 25 Å, with a dipole correction. Its k-mesh is 2×2 shifted for structures and 3×3 for energies, which are extrapolated from a Gaussian smearing of 0.2 eV. Each energy had a search for lower electronic states. rev-vdW-DF2's also tested for a magnet, and the other methods have spin only where it found one. In a bond or a structure the slab's atoms are marked (s) and the layer's (l), and z is from the slab's highest atom under the layer alone. Atoms count as bonded within 1.22 times the sum of their covalent radii plus 0.1 Å, and hollows of different stacking aren't told apart. Wavenumbers are with the slab held still, so by the reduced mass the stretch of a bond to one of its atoms is too low, by up to about half where that atom is much the lighter. The layer is held still too, so the stretch of a heavy atom's bond to one of its light atoms can be several times too low. The layer's copies are spectators, and whatever the equation names is added to them. Every structure has that same count, which stay whole on the slab but are arranged anew, and its energy is taken against the layer alone, as its own search arranged it, which needn't be the lowest way. What is added can squeeze the spectators into the rest of a small cell, which can cost more than on a wide face at this coverage. Only a metal atom that is added, bare or in a complex, may bond to spectators, and not if one of its ligands is their like. Any other bond to one counts as another species, and so as another step. Whether such a layer would form, or last at a process's temperature, isn't tested here. Each reactant and product is at its lowest found, in a cell of its own with the whole layer. But SiH4* was sought by landing the free molecule, so a lower form may lie behind a barrier. A path may pass through such a form, and the values still count from the given one.", "the_layer_alone_in_rev-vdW-DF2": {"copies_by_their_bonds": {"C to 1 Rh (×3); O to 1 Rh; O to 2 Rh": 3}}, "search": "The learned potential PET-MAD began 18 scans and 40 guesses with the bonds half made, tried tops in 64 further arrangements of the spectators, and refined the lowest. DFT tried 2 of its lowest paths, and a lower one may exist. Moves between sites, of the spectators too, are taken to be faster than the step.", "known_errors": ["Against 15 barriers of small molecules on Ru, Rh, Ir and NiAl, derived from measurements (three are those of functionals that match molecular beams, one of them RPBE), the mean absolute error was 0.41 eV (46% of the mean size) in rev-vdW-DF2, 0.50 (55%) in r²SCAN+rVV10, 0.35 (39%) in optB88-vdW and 0.16 (18%) in RPBE. On average rev-vdW-DF2 put the 7 from the gas 0.56 eV (77%) too low, the 5 splittings on the surface 0.29 eV (31%) too low and the 3 recombinations 0.28 eV (22%) too high. In rev-vdW-DF2, 29 differences between them of over 0.2 eV (0.87 on average) were 58% off, and 86% had the right sign. So rev-vdW-DF2 missed our pass mark (0.2 eV and 25%, with differences under 50% off and 85% right in sign). RPBE met it. Trends between faces are barely tested. No measured case had a halogen, a precursor or a large ligand, or was on Mo or a silicide.", "That check is of clean faces. Among spectators only two values were checked, water's binding among O on Ru and CO's barrier to burning among O on Rh (with 0.44 of a layer, against the measured 0.5), and the mean absolute error was 0.18 eV (20% of the mean size) in rev-vdW-DF2, 0.33 (37%) in r²SCAN+rVV10, 0.18 (21%) in optB88-vdW and 0.27 (30%) in RPBE. These are too few for a pass.", "A lower arrangement may exist. A fragment that is no step's reactant has seldom had such a start.", "Of 161 random states and tops on covered faces, a search twice as long from another seed found one lower by over 0.1 eV for 29 (18%), by 1.12 eV at most, and only a higher one for 25. It found one for 1 of the 2 that had none.", "In 14 random cases with no spin in the narrower cells, VASP's r²SCAN+rVV10 gave the saddles' heights over their two ends within 0.008 eV of this program's on average (1.0% of their mean size), and 0.04 eV at worst."], "outcome": "The top is a saddle that was converged on DFT's forces, with a negative curvature along its mode. DFT relaxations from its two sides gave the structures before and after it. Those could stop at 0.05 eV/Å, so either may be a shelf and no true minimum. The saddle's mode hardly changes the reacting Si–H distance, so it's mainly another motion, such as a turn, a slide or an approach to the slab.", "top_above_the_reactants_eV": {"covered": {"rev-vdW-DF2": 0.03, "r²SCAN+rVV10": -0.01, "optB88-vdW": 0.05, "RPBE": 0.1, "range": "0.11 eV, of values near zero (0.06 eV without RPBE)"}}, "top_above_the_free_molecule_eV": {"covered": {"rev-vdW-DF2": -0.38, "r²SCAN+rVV10": -0.51, "optB88-vdW": -0.42, "RPBE": 0.47, "range": "0.98 eV, 220% of their mean size (0.13 eV without RPBE)", "signs": "differ, but only by RPBE's"}}, "top_above_the_products_eV": {"covered": {"rev-vdW-DF2": 2.0, "r²SCAN+rVV10": 2.32, "optB88-vdW": 1.62, "RPBE": 1.84, "range": "0.70 eV, 36% of their mean size (0.70 eV without RPBE)"}}, "reaction_energy_eV": {"covered": {"rev-vdW-DF2": -1.97, "r²SCAN+rVV10": -2.33, "optB88-vdW": -1.57, "RPBE": -1.75, "range": "0.76 eV, 40% of their mean size (0.76 eV without RPBE)", "signs": "agree"}}, "rates": {"about": "By transition-state theory, at kT/h over the highest in free energy of the top and the two sides, with no tunnelling, diffusion or count of equivalent paths. Where two fragments meet, a constant is per site, and is to be multiplied by both coverages. The adsorbate's atoms vibrate harmonically on a rigid slab, with imaginary modes and those under 50 cm⁻¹ raised to that, which understates the entropy of what is loosely bound. They leave out the layer's own vibrations and the entropy of its arrangements.", "°C": [200, 300, 400], "forward": {"rev-vdW-DF2_zero_point_change_to_the_top_eV": 0.01, "rev-vdW-DF2_prefactor_over_the_top_at_300_°C_per_s": "1.4e+12", "log10_rate_constant_per_s": {"rev-vdW-DF2": [11.8, 11.8, 11.9], "r²SCAN+rVV10": [12.2, 12.2, 12.2], "optB88-vdW": [11.5, 11.6, 11.7], "RPBE": [11.0, 11.2, 11.4], "range": [1.2, 1.0, 0.8], "range_without_RPBE": [0.7, 0.6, 0.5]}}, "backward": {"rev-vdW-DF2_zero_point_change_to_the_top_eV": 0.11, "rev-vdW-DF2_prefactor_over_the_top_at_300_°C_per_s": "1.9e+13", "log10_rate_constant_per_s": {"rev-vdW-DF2": [-9.2, -5.2, -2.5], "r²SCAN+rVV10": [-12.5, -8.0, -4.9], "optB88-vdW": [-5.2, -1.9, 0.3], "RPBE": [-7.5, -3.9, -1.3], "range": [7.3, 6.1, 5.2], "range_without_RPBE": [7.3, 6.1, 5.2]}}, "from_the_gas": {"about": "Of an ideal gas that is trapped at every collision, and then either leaves or takes this step, on 15 sites a nm². It assumes a free way to where the path begins, which may be a ready hole in the layer, so the real chance may be orders of magnitude lower.", "collisions_per_site_and_s_at_10_Pa": [14000.0, 13000.0, 12000.0], "log10_chance_per_collision_if_the_way_in_is_free": {"rev-vdW-DF2": [-0.1, -0.3, -0.5], "r²SCAN+rVV10": [0.0, 0.0, -0.1], "optB88-vdW": [0.0, -0.2, -0.3], "RPBE": [-8.5, -7.5, -6.7], "range": [8.5, 7.5, 6.6], "range_without_RPBE": [0.1, 0.3, 0.4]}}}, "in_rev-vdW-DF2": {"apart": {"SiH4*": "H to 1 Rh", "H*": "H to 3 Rh", "SiH3*": "Si to 3 Rh; H to 1 Rh (×2)"}, "along_the_path": {"before": {"eV_against_the_top_on_the_structures_mesh": -0.03, "parting_Si1–H5_Å": 1.54, "bonded": "H to 1 Rh"}, "top": {"eV_against_the_top_on_the_structures_mesh": 0.0, "parting_Si1–H5_Å": 1.57, "bonded": "Si to 1 Rh; H to 1 Rh"}, "after": {"eV_against_the_top_on_the_structures_mesh": -0.35, "parting_Si1–H5_Å": 2.17, "bonded": "Si to 1 Rh; H to 3 Rh"}}, "at_the_top": {"bonds_to_the_slab_Å": {"Si1–Rh(s)": [2.97], "H5–Rh(s)": [1.73]}, "own_bonds_Å": {"Si1–H2": 1.49, "Si1–H3": 1.49, "Si1–H4": 1.49, "Si1–H5": 1.57}, "bader_charge_e": 0.12, "bader_charges_e": {"Si1": 2.57, "H2": -0.63, "H3": -0.65, "H4": -0.66, "H5": -0.52}, "work_function_eV": {"the_layer_alone": 4.37, "with_it": 4.29}, "wavenumbers_cm-1": "65i 76 137 251 335 491 665 822 914 940 1092 1749 2160 2178 2192", "to_the_nearest_spectators_Å": ["Si1–H(l) 2.57", "Si1–O(l) 2.70", "Si1–O(l) 3.14"], "structure_Å": "Si1 0.00 0.00 2.86; H2 -0.86 -0.97 3.59; H3 1.44 -0.33 2.99; H4 -0.24 1.36 3.44; H5 -0.64 0.05 1.43; Rh(s) 0.13 0.43 -0.07; H(l) 1.78 1.81 2.48; O(l) 0.28 -2.34 1.56; O(l) -2.96 0.44 1.90"}}, "notes": ["Some of the clean face's values are from a cell of another width.", "In RPBE the reactant lies above the free molecule at this structure, so barriers and rates from that state mean little there."], "doubts": ["The barrier to getting through the layer from the gas has no estimate here, and may be what limits this step.", "Some of these results are doubtful; see the notes after them."], "notes_on_the_results": {"doubts": ["In rev-vdW-DF2 1 of 5 starts of SiH4* didn't stay as they were. The lowest of those became SiH3* + H*, 1.47 eV below the given state, which may be short-lived.", "On PET-MAD 43 of 56 starts of SiH4* broke up, so it may split where it reaches the slab, as most of those starts put it in a ready hole in the layer. Its state is only the lowest that stayed whole.", "In rev-vdW-DF2 2 of 4 starts of SiH3* didn't stay as they were. The lowest of those became SiH2* + H*, 0.27 eV below the given state, which may be short-lived."]}, "run_times": ["a search for a fragment's layers with the learned potential PET-MAD (226 atoms): 5,466 s on 16 vCPUs (AMD EPYC).", "anneals by molecular dynamics, and relaxations with a learned potential, and not DFT (142 atoms): 129 s on one shared H100.", "relaxations with a learned potential, and not DFT (142 atoms): 2 s on one shared H100.", "rev-vdW-DF2 relaxation of a slab in our DFT code, 4 runs (142 atoms): 173 to 250 s each on 16 vCPUs (AMD EPYC).", "a run of our DFT code that needed more memory (142 atoms): 953 s on 16 vCPUs (AMD EPYC).", "rev-vdW-DF2 single point on a slab in our DFT code, with a search for lower electronic states (142 atoms): 484 s on 32 vCPUs (AMD EPYC).", "a search for a fragment's poses with the learned potential PET-MAD (105 atoms): 216 s on 16 vCPUs (AMD EPYC).", "a search for a fragment's poses among spectators with the learned potential PET-MAD (147 atoms): 1,212 s on 16 vCPUs (AMD EPYC).", "a search for a step's saddles with the learned potential PET-MAD (147 atoms): 2,236 s on 16 vCPUs (AMD EPYC).", "rev-vdW-DF2 search for a saddle and its ends in our DFT code, with the learned potential PET-MAD choosing the steps (147 atoms): 3,646 s on 16 vCPUs (Intel Xeon).", "rev-vdW-DF2 single point on a slab in our DFT code, with a search for lower electronic states, 3 runs (142 to 147 atoms): 87 to 1,013 s each on 16 vCPUs (AMD EPYC).", "r²SCAN+rVV10 single point on a slab in our DFT code, with a search for lower electronic states, 2 runs (142 to 147 atoms): 361 to 516 s each on 16 vCPUs (AMD EPYC).", "optB88-vdW single point on a slab in our DFT code, with a search for lower electronic states, 2 runs (142 to 147 atoms): 153 to 330 s each on 16 vCPUs (AMD EPYC, Intel Xeon).", "RPBE single point on a slab in our DFT code, with a search for lower electronic states, 2 runs (142 to 147 atoms): 125 to 143 s each on 16 vCPUs (AMD EPYC, Intel Xeon).", "rev-vdW-DF2 force constants of an adsorbate by finite differences in our DFT code (147 atoms): 1,846 s on 16 vCPUs (Intel Xeon)."]}